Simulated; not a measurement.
{"formula": "Ba4ZnIn", "space_group": "P4/mmm", "property": "magnetic ground state among collinear orders", "method": {"name": "r²SCAN+rVV10", "program": "dft", "known_error": "On metals with no moment on V to Ni or in an f shell in our tests, it told rightly whether a magnet has a net moment or is an antiferromagnet in 4 of 7, gave moments to 7 of 18 that have no magnetic order, and made weak magnets' moments several times too large. Its competing phases and elements may have used any of our builds. Put on one zero, their energies agreed within 0.13 meV per atom in nine of ten, but about one magnetic run in fifty ended in another state."}, "notes": ["The moments are spins alone, and a site's is that within a sphere whose radius is about 0.4 of its atom's shortest bond.", "This is the lowest state found from seven collinear starts. The list's distances and energies, per Zn, are from rougher runs with fewer k-points, on the structure relaxed from parallel spins."], "caution": "Some of these results are doubtful; see the notes after them.", "values": {"magnetic_order": "ferromagnetic", "kind_of_order_is_decided_in_this_method": false, "net_moment_μB_per_formula_unit": 0.21, "magnetisation_T": 0.009, "site_moments_μB": {"Zn": -0.07, "In": 0.1}, "spin_polarisation_at_fermi_level_percent": -5, "list_of_orders": [{"order": "parallel spins", "energy_meV_per_magnetic_atom": 0}, {"order": "spins opposed in all of the In–In pairs at 4.19 Å", "energy_meV_per_magnetic_atom": 0.7}, {"order": "no moments", "energy_meV_per_magnetic_atom": 6.3}]}, "structure": {"cell": {"a": 4.175, "c": 15.445}, "sites": [["Ba", "2g", 0, 0, 0.3675], ["Ba", "2h", 0.5, 0.5, 0.122], ["Zn", "1a", 0, 0, 0], ["In", "1d", 0.5, 0.5, 0.5]], "relaxed_in": "r²SCAN+rVV10", "starting_structure": "a calculated one from the Alexandria database"}, "ground_state": {"method": "r²SCAN+rVV10", "program": "dft", "energy_above_hull_meV_per_atom": 25}, "notes_on_the_results": {"notes": ["By their coarse meshes of k-points, the list's energies can be several meV off.", "The polarisation is averaged over about 0.1 eV, and is negative since it favours the minority spin.", "The magnetic order is undecided, since the lowest states are too close to rank with confidence. The values are for one of them. DFT often gives a metal weak moments that the real one lacks, so this one's may not be real."]}}